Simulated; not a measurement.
{"material": "amorphous Zr₆₁Ti₃₉ oxide", "nominal_atomic_percent": {"O": 66.67, "Ti": 13.0, "Zr": 20.33}, "how_its_cells_were_made": "The learned potential PET-MAD-S 1.6 cooled 6 melts of about 100 atoms (starting temperature 3600 to 4300 K) at 78 to 94 K/ps, with its pressure corrected to DFT's, to 45% of their starting temperature, and then to 300 K in a few ps. VASP, in r²SCAN+rVV10 without spin, then relaxed each glass's atoms and volume at 0 K. Springs kept the hot anions from pairing. So fast a quench leaves more disorder than a real glass has, and the composition may really crystallise or unmix.", "cell": "Number 3 of 6. One cell's values scatter about the glass's.", "atoms_in_the_cell": {"O": 68, "Ti": 13, "Zr": 21}, "structure": {"method": "A learned potential's quench, last relaxed in r²SCAN+rVV10 by our DFT code.", "cubic_cell_side_angstrom": 10.623, "positions_angstrom": {"O": [[7.06, 6.1, 8.6], [5.81, 6.2, 1.19], [1.24, 0.24, 2.04], [1.16, 7.15, 0.43], [5.84, 3.83, 2.42], [4.55, 9.41, 6.74], [5.13, 0.36, 9.04], [4.49, 9.5, 2.28], [7.67, 6.72, 4.55], [6.09, 0.64, 6.13], [8.57, 4.32, 3.63], [3.13, 10.59, 0.51], [8.74, 6.94, 2.23], [5.83, 9.22, 4.5], [5.12, 1.09, 3.67], [10.36, 8.76, 1.7], [2.46, 8.94, 8.96], [8.38, 7.18, 10.39], [10.57, 4.99, 0.98], [10.61, 7.24, 4.24], [1.76, 9.66, 6.57], [1.54, 2.56, 4.29], [4.55, 5.71, 9.71], [10.1, 3.87, 5.65], [0.18, 9.85, 9.75], [2.92, 4.84, 5.16], [2.27, 1.52, 8.8], [7.19, 8.28, 6.64], [5.79, 0.82, 0.87], [4.31, 6.52, 7.16], [0.23, 1.46, 7.0], [1.32, 4.29, 7.94], [6.88, 3.0, 5.14], [8.17, 3.58, 7.31], [10.51, 7.2, 8.79], [9.11, 6.38, 6.59], [7.97, 4.76, 1.0], [8.78, 10.45, 0.9], [0.18, 9.81, 4.44], [3.68, 7.78, 4.6], [10.23, 2.11, 9.57], [3.71, 4.04, 7.66], [9.68, 4.57, 9.27], [5.32, 8.48, 9.08], [9.93, 8.75, 6.92], [3.31, 1.06, 6.22], [2.35, 4.32, 10.45], [3.31, 5.36, 2.29], [7.98, 0.82, 7.79], [9.93, 1.49, 4.41], [1.59, 7.07, 6.3], [6.7, 8.84, 1.26], [7.93, 9.33, 9.05], [3.22, 2.59, 2.28], [2.26, 6.54, 8.57], [2.82, 10.44, 4.09], [7.8, 2.04, 10.29], [2.01, 7.86, 2.68], [6.2, 4.03, 10.07], [0.84, 4.76, 3.3], [7.65, 1.28, 2.95], [5.83, 2.65, 8.0], [6.26, 5.34, 6.17], [5.46, 6.42, 3.64], [10.0, 2.4, 2.07], [8.38, 9.42, 3.46], [3.68, 7.92, 0.4], [4.21, 2.7, 10.24]], "Ti": [[10.26, 3.24, 3.86], [4.49, 10.58, 5.21], [1.05, 8.18, 7.72], [2.79, 3.19, 9.05], [6.4, 2.44, 3.49], [2.47, 4.02, 3.55], [3.86, 7.32, 9.22], [3.03, 0.69, 2.29], [7.05, 2.1, 6.83], [2.68, 5.5, 6.85], [6.99, 5.75, 10.46], [8.55, 8.43, 1.1], [5.99, 1.97, 10.0]], "Zr": [[4.02, 7.38, 2.54], [1.47, 9.2, 0.49], [4.99, 9.66, 0.19], [3.17, 10.61, 7.94], [9.09, 8.17, 5.11], [9.81, 0.24, 2.73], [10.2, 3.22, 7.69], [7.18, 5.65, 2.79], [6.44, 9.87, 7.69], [5.57, 7.29, 5.5], [4.35, 4.34, 0.85], [0.24, 6.61, 2.22], [0.77, 5.58, 9.79], [1.11, 0.83, 5.4], [8.58, 7.49, 8.25], [9.16, 0.37, 9.57], [1.74, 8.4, 4.66], [6.5, 10.16, 2.86], [8.25, 4.89, 5.65], [5.6, 4.77, 7.99], [9.37, 3.37, 0.39]]}}, "density": {"method": "The volume that VASP's r²SCAN+rVV10 gave after the learned potential's quench.", "known_error": "It was 4% from the measured density (root mean square) in 45 oxide glasses and dense films.", "g_per_cm3": 5.02}, "thermal_conductivity": {"method": "Calculated by the harmonic theory of Allen and Feldman, in r²SCAN+rVV10 without spin, by our plane-wave PAW DFT code. That relaxed the cell's atoms again at its volume, to 0.003 eV/Å, and found its force constants by perturbation theory, at 500 eV and Γ. They were interpolated to 4×4×4 wavevectors, with the long-ranged forces of the Born charges. A mode's diffusivity sums its couplings to the others by the heat flux, and we gave that sum's delta function a Gaussian's standard deviation of 1.2 meV, which is four spacings of the lower half of the modes. The modes have Bose–Einstein statistics, and the structure is frozen at every temperature. Anharmonicity, the long free paths of sound waves, any electrons' heat and a film's interfaces are left out.", "known_error": "It usually reads low, and it failed its check on films. For about 55 bulk oxide glasses at room temperature, it gave a median 0.8 of the measured value, and 0.65 to 1.1 for eight in ten. About a quarter of those were measured as diffusivities, which we multiplied by our own heat capacities. For 19 oxide and nitride films the median was 0.8 too, but that range was 0.5 to 1.6, and it predicted the changes between one laboratory's films no better than assuming none. In–Zn and In–Ga–Zn oxides read 0.45 to 0.75, and no oxide of Hf or Zr could be checked. Other temperatures are nearly unchecked, and the cold values can be much lower still, as Si₃N₄'s was at 100 K.", "at_300_k_w_per_m_k": 1.07, "along_x_y_and_z_at_300_k_w_per_m_k": [1.04, 1.05, 1.12], "by_temperature_w_per_m_k": {"100 K": 0.474, "150 K": 0.703, "200 K": 0.87, "250 K": 0.99, "300 K": 1.07, "400 K": 1.18, "500 K": 1.24, "600 K": 1.27}}, "dielectric_response": {"method": "Perturbation theory in r²SCAN+rVV10 by our DFT code, on a shifted 2×2×2 mesh, with the ions' part from the harmonic modes at Γ. One soft mode can dominate that part in a cell.", "known_error": "These weren't themselves checked against measurements. In 356 oxide cells both constants were a median 2% above those of a method in VASP, whose static constant erred by about 25% against measured oxides. That one was 1.6 to 1.8 times too high for five of nine films with much La or Zr, and only 0.4 to 0.6 of the four highest measured constants, those of Nb₂O₅, SrTa₂O₆, LaLuO₃ and a bismuth borate.", "electronic_dielectric_constant": 5.15, "static_dielectric_constant": 26.1, "mean_born_charges_e": {"O": -2.61, "Ti": 5.04, "Zr": 5.34}}, "run_times": ["r²SCAN+rVV10 relaxation, perturbation theory with a field and Allen–Feldman sums in our DFT code (102 atoms): 609 s on 16 vCPUs (AMD EPYC)."]}